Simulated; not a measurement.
{"formula": "Eu2H3Cl", "space_group": "P-3m1", "property": "Mössbauer parameters", "of": {"nucleus": "151Eu"}, "method": {"name": "r²SCAN", "program": "dft", "known_error": "In our tests its isomer shifts missed 26 measured ones by 1.3 mm/s on average, of a range of 14."}, "notes": ["The parameters are for atoms at rest. Velocities are for the γ ray of 21.54 keV. The coupling is eQVzz, for the ground level's tabulated quadrupole moment Q of +903 mb (Stone, IAEA, INDC(NDS)-0833, 2021).", "The isomer shift is against EuF₃, from the density at the nucleus by a straight line that is fitted to the measured shifts of 26 sites. It spreads the shifts of Eu(II) about half as widely again as they are measured. For Eu(III) it has held only in oxides and a fluoride. Beside Cl and Br, r²SCAN left that ion partly divalent, and its shift 4 mm/s too low. We haven't compared this nucleus's calculated couplings with measured ones.", "Spin–orbit coupling is left out, which can move the gradients at and beside Eu. In our tests it moved some heavy elements' by next to nothing, and Bi's in Bi₂Se₃ by over half.", "The gradients are those of the magnetic state, whose order, uneven filling of the orbitals or slight distortion can give a site a gradient or an asymmetry that the structure's symmetry forbids.", "The remaining notes are on the crystal's structure and ground state.", "r²SCAN can make the volume of a compound of divalent Eu 5% too small.", "r²SCAN puts europium's filled 4f states too high, so the real gap may be much wider than r²SCAN's.", "r²SCAN can choose the wrong magnetic order, or give one to a crystal that really has none."], "caution": "The crystal's structure or ground state is in some doubt; see the notes after the results.", "values": {"sites": {"Eu": {"isomer_shift_mm_per_s": -11.5, "quadrupole_coupling_mm_per_s": 12.77, "Vzz_1e21_V_per_m2": 10.2, "asymmetry": 0, "Vzz_axis": "along c (towards a neighbouring H)"}}}, "structure": {"cell": {"a": 4.021, "c": 6.755}, "sites": [["Eu", "2d", "1/3", "2/3", 0.2007], ["H", "1a", 0, 0, 0], ["H", "2d", "1/3", "2/3", 0.8457], ["Cl", "1b", 0, 0, 0.5]], "relaxed_in": "r²SCAN", "starting_structure": "a calculated one from the Materials Project"}, "ground_state": {"method": "r²SCAN", "program": "dft", "energy_above_hull_meV_per_atom": 10, "magnetic_order": "ferromagnetic", "kind_of_order_is_decided_in_this_method": false}, "notes_on_the_results": {"notes": ["No hyperfine field is given, since in our tests at Eu and Gd its contact part was 3 to 8 times the whole measured field.", "The remaining notes are on the crystal's structure and ground state.", "The magnetic order is undecided, since the lowest states are too close to rank with confidence.", "The gap depends on the order: in r²SCAN and on the same k-points, another state, with opposed spins and no net moment, has a gap that is 0.19 eV wider."]}, "run_times": {"this_property": ["r²SCAN single point with electric field gradients (6 atoms, 450 k-points, spin-polarised): 30 s on 4 vCPUs (AMD EPYC)."]}}